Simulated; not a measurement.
{"formula": "Tl2AcSbTe4", "space_group": "P2/m", "property": "spin–orbit splittings at the band edges", "method": {"name": "r²SCAN with spin–orbit coupling", "program": "dft", "known_error": "In our tests on 11 semiconductors with no atom heavier than tellurium, r²SCAN's split-off energies were typically 5% under the measured ones (in Carrier and Wei, arXiv:cond-mat/0403409), while its gaps are usually too narrow, and its spin splittings have had only one test against measurement (Sakano et al., arXiv:1205.3005)."}, "notes": ["The bands, and so the gap, were made self-consistent with spin–orbit coupling, with no atom moved.", "The remaining notes are on the crystal's structure and ground state.", "Without spin–orbit coupling, a narrow gap in r²SCAN+rVV10 of a compound of Sb, Te, Hg or Tl can be too wide as well as too narrow.", "With spin–orbit coupling a gap in r²SCAN+rVV10 is usually too narrow, so it needn't be nearer the real one than the gap without."], "structure": {"cell": {"a": 8.042, "b": 4.609, "c": 8.371, "beta": 108.44}, "sites": [["Tl", "1a", 0, 0, 0], ["Tl", "1e", 0.5, 0.5, 0], ["Ac", "1f", 0, 0.5, 0.5], ["Sb", "1g", 0.5, 0, 0.5], ["Te", "2m", 0.2594, 0, 0.7295], ["Te", "2n", 0.2759, 0.5, 0.2796]], "relaxed_in": "r²SCAN+rVV10", "starting_structure": "a calculated one from the Alexandria database"}, "values": {"r²SCAN_gap_without_the_coupling_eV": 0.31, "r²SCAN_gap_with_the_coupling_eV": 0.0}, "ground_state": {"method": "r²SCAN+rVV10", "program": "dft", "energy_above_hull_meV_per_atom": 56, "magnetic_order": "none"}, "notes_on_the_results": {"notes": ["With the coupling any gap is under 0.05 eV in this functional, so there are no band edges to tell of.", "HSE06 with the coupling keeps a gap, of 0.07 eV."]}, "run_times": {"this_property": ["r²SCAN single point, 2 runs (8 atoms): 16 s (32 k-points) and 40 s (140 k-points) on 4 vCPUs (Intel Xeon).", "r²SCAN single point with band energies (8 atoms, 80 k-points, bands at 137 k-points): 32 s on 16 vCPUs (Intel Xeon).", "r²SCAN single point with band energies, 2 runs (8 atoms, 80 k-points): 41 s (bands at 15 k-points) and 52 s (bands at 35 k-points) on 4 vCPUs (Intel Xeon).", "r²SCAN+SOC single point with band energies (8 atoms, 54 k-points, with a search for the band edges over many further k-points): 6.7 min on 16 vCPUs (Intel Xeon).", "Together these used 2.1 vCPU-hours."]}}